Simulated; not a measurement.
{"formula": "NaHS4", "space_group": "P-1", "property": "refractive index and optical absorption", "method": {"name": "r²SCAN+rVV10 by independent particles, moved to HSE06's gap, without excitons, local fields, phonons or spin–orbit coupling", "program": "dft", "known_error": "In our tests on 54 crystals with direct gaps over 1.2 eV, it missed the refractive index measured below the gap by 3% on average, while Abbe numbers were about a quarter too high, and absorption near the edge was often only half the measured."}, "notes": ["Local fields, which are strong in a molecule or a molecular ion, would lower the index most along its bonds, and can halve the birefringence.", "The onsets share the error of HSE06's gap. In our tests on 150 semiconductors to which it gave 1 to 4 eV, HSE06 missed the measured gap by 0.3 eV on average, and was up to about 1 eV too narrow in ionic ones.", "The remaining notes are on the crystal's structure and ground state.", "The gap in r²SCAN+rVV10 is typically 20 to 30% too narrow, by our tests."], "caution": "The crystal's structure or ground state is in some doubt; see the notes after the results.", "values": {"refractive_index_at_long_wavelengths": 2.23, "electronic_permittivity": 5.02, "refractive_index_at_589_nm": 2.87, "refractive_index_at_589_nm_by_polarisation": {"at 34° from b": 2.02, "at 38° from a": 2.59, "at 43° from c": 3.96}, "birefringence_at_long_wavelengths": 0.622, "birefringence_at_589_nm": 1.94, "abbe_number": null, "onset_of_direct_absorption_at_1_per_μm_eV": 1.78, "onset_above_band_gap_eV": 0.01, "onset_of_direct_absorption_at_10_per_μm_eV": 2.08, "direct_absorption_at_589_nm_per_μm": 11, "efficiency_of_an_ideal_solar_cell_0.5_μm_thick_by_direct_absorption_percent": 26.3}, "structure": {"cell": {"a": 5.498, "b": 5.707, "c": 8.896, "alpha": 85.3, "beta": 78.61, "gamma": 81.26}, "sites": [["Na", "2i", 0.1919, 0.4759, 0.1473], ["H", "2i", 0.2446, 0.2806, 0.5309], ["S", "2i", 0.0367, 0.3224, 0.468], ["S", "2i", 0.3345, 0.4574, 0.8108], ["S", "2i", 0.2231, 0.9747, 0.1223], ["S", "2i", 0.4456, 0.0999, 0.8185]], "relaxed_in": "r²SCAN+rVV10", "starting_structure": "a calculated one from the Alexandria database"}, "ground_state": {"method": "r²SCAN+rVV10", "program": "dft", "energy_above_hull_meV_per_atom": 67, "magnetic_order": "none"}, "notes_on_the_results": {"notes": ["Every transition is moved up by 0.46 eV, which makes the least direct gap 1.77 eV, as in HSE06. That is also its band gap.", "The transition across r²SCAN+rVV10's least direct gap, at Γ, is weak: its Kane energy 2|p|²/m is 0.54 eV, as a mean over polarisations. No transition at that point up to 3.0 eV higher has a mean Kane energy of 1 eV.", "Some polarisation reaches 1 per μm at 1.77 eV, and at 2.50 eV all of them do, a spread of 0.72 eV. The first polarisation lies at 40° from b and the last at 30° from b, 70° apart.", "Up to 9 eV, the mean ε₂, smoothed by 0.1 eV, has 5 peaks, of which the lowest in energy and the most prominent are 5.4 at 2.2 eV, 2.5 at 3.5 eV, 3.3 at 5.2 eV and 6.1 at 8.5 eV.", "Light of 589 nm lies above the direct gap, so the index there is the real part of a complex one, which we haven't tested and which can change fast with the wavelength. The mean index doesn't rise from 656 nm to 486, where it is 2.76 and 2.25, so it has no Abbe number.", "The mean indices, the absorption, its onsets and the efficiency are from n and k averaged over the three principal polarisations, whose permittivities are the eigenvalues of the complex tensor. The electronic permittivity is the mean of those eigenvalues in the static limit, and so needn't be the mean index squared. At 589 nm the three polarisations have indices of 2.05, 2.60 and 3.95, and coefficients 4πk/λ of 0.76, 1.8 and 31 per μm. The principal polarisations aren't all linear here, so their indices differ from those of linear ones, which give the birefringence. The onsets that are given for single polarisations are for linear ones, which needn't be these. Where the polarisations differ much, a real film or powder can be far from their mean, depending on its grains' size and orientation.", "Sunlight (AM1.5G) offers 20.6 mA/cm² above the band gap of 1.77 eV, of which a film 500 nm thick on a mirror, with no reflection at its front, absorbs 19.5. With only the radiative loss of a perfect absorber with that gap, a film's efficiency would be 26.3%.", "At photon energies where a polarisation has a negative ε₁ and an ε₂ under 0.05, it reflects light and hardly absorbs it, so its k counts as zero in the absorption, the onsets and the efficiency.", "The remaining notes are on the crystal's structure and ground state.", "The crystal's relaxation moved far from the starting structure."]}, "run_times": {"this_property": ["HSE06 single point with band energies (12 atoms, 60 k-points, bands at 8 k-points): 12 s on 16 vCPUs (AMD EPYC).", "r²SCAN+rVV10 single point with independent-particle optics (12 atoms, 75 k-points, 85 bands, k·p interpolation between the k-points): 28 s on 16 vCPUs (Intel Xeon).", "r²SCAN+rVV10 single point with independent-particle optics (12 atoms, 75 k-points, 1 k-point for the optics, 18 empty bands): 11 s on 16 vCPUs (Intel Xeon).", "Together these used 14 vCPU-minutes."]}}